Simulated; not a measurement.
{"formula": "NaCdIrCl6", "space_group": "P-31c", "property": "Mössbauer parameters", "of": {"nucleus": "193Ir"}, "method": {"name": "r²SCAN+rVV10", "program": "dft", "known_error": "These runs use's own PAW data, which differ from the ground state's."}, "notes": ["Spin–orbit coupling is left out, which can move the gradients at and beside Ir. In our tests it moved some heavy elements' by next to nothing, and Bi's in Bi₂Se₃ by over half.", "The remaining notes are on the crystal's structure and ground state.", "In our tests on compounds of Rh, Ir, Pd, Pt or Au with oxygen or a halogen, the gap in r²SCAN+rVV10 was typically 30 to 50% narrower than HSE06's, which may itself be too wide."], "values": {"sites": {"Ir": {"isomer_shift_mm_per_s": -1.97, "quadrupole_splitting_mm_per_s": -0.02, "Vzz_1e21_V_per_m2": -0.16, "asymmetry": 0, "Vzz_axis": "along c"}}}, "structure": {"cell": {"a": 6.458, "c": 11.666}, "sites": [["Na", "2b", 0, 0, 0], ["Cd", "2c", "1/3", "2/3", 0.25], ["Ir", "2d", "2/3", "1/3", 0.25], ["Cl", "12i", 0.0324, 0.3738, 0.6333]], "relaxed_in": "r²SCAN+rVV10", "starting_structure": "a calculated one from the Alexandria database"}, "ground_state": {"method": "r²SCAN+rVV10", "program": "dft", "energy_above_hull_meV_per_atom": 13, "magnetic_order": "none"}, "notes_on_the_results": {"notes": ["The parameters are for atoms at rest. Velocities are for the γ ray of 73 keV. The splitting has the sign of eQVzz, for the ground level's tabulated quadrupole moment Q of +751 mb (Stone, IAEA, INDC(NDS)-0833, 2021).", "By Löwdin's projections in the DFT code, Ir's d orbitals hold 7.64 electrons, and dxy + dx²−y² − (dxz + dyz)/2 − dz² is +0.01, with z along the axis of Vzz. These counts move charge from anions to cations, so they compare only between sites with like neighbours, and to about 0.03 electron. A positive imbalance makes Vzz more positive, but uneven p orbitals, which aren't counted, often outweigh it.", "The isomer shift is against Ir metal, from the density at the nucleus by a straight line that is fitted to the measured shifts of 7 sites. So few sites make the known error itself unsure, and five of them are complex ions, which we calculated in salts of our own choice."]}, "run_times": {"this_property": ["r²SCAN+rVV10 single point with electric field gradients (18 atoms, 144 k-points): 50 s on 4 vCPUs (Intel Xeon).", "r²SCAN+rVV10 single point (18 atoms, 144 k-points): 11 s on 16 vCPUs (Intel Xeon).", "Together these used 6.3 vCPU-minutes."]}}